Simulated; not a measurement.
{"kind": "a ferroelectric domain wall's energy and its barrier to moving", "material": "GaN", "phase": "wurtzite (P6₃mc), whose non-polar parent has flat hexagonal layers. That phase is assumed, and needn't be the stable one, nor switch in practice", "condition": "a bulk crystal strained across its polar axis, by −3% in both directions, with c relaxed, as in a film", "wall": "180° wall on (21-30), an IDB* with a kink every 2½ cells, whose step moves those kinks", "method": "Plane-wave PAW DFT at 0 K, with no applied field and no zero-point energy, in our DFT code, whose builds are named with the runs below. The main method is r²SCAN+rVV10, on whose forces the structures were relaxed. The periodic cell has 108 sites and two walls, and is 27 Å long. Its first two vectors are the single domain's, and its third was free, under that domain's own stress, so that the energies are enthalpies. The two domains were joined at a plane and relaxed, from 3 starts. The learned potential PET-MAD then relaxed 15 shaken or shifted copies of one wall, and found no other low form that passed our tests. The step is a climbing elastic band of 7 images, on which one wall moves by 1.01 Å to its next like place, everywhere at once. PET-MAD relaxed 4 starting paths, and DFT 2 of them, with steps that the potential proposed. All that was done again in r²SCAN and PBEsol, each from its own relaxed crystal. The values in LDA and HSE06 are single points on the main method's structures, stretched to each one's own lattice, which tend to agree better than separate relaxations would. Our DFT code's energies are on a 4×3×1 k-mesh through Γ, where the relaxations had it shifted, at a cutoff of 540 eV (510 in HSE06). Its search for lower electronic states was on for each of those points, which were closed shells, without spin. A real wall moves far more easily, by small nuclei and with the help of heat.", "numerical_checks": "In a few early wurtzites and PbTiO₃, VASP's wall energies and barriers on the same structures lay within 3% of these. In 19 walls a search three times as wide changed no energy by over 0.1%, and lowered no barrier by over 3.4 mJ/m² (7%). In short cells of 17 wurtzites and PbTiO₃ the RPA's wall energies lay 3 to 14% over r²SCAN's, and its barriers within 9%. In AgI, CuI and CuBr its energies were 25 to 290% higher, and its barriers up to 41%. In nine fluorites its energies lay within 3%, but for the Pbca wall's, which were about 10 mJ/m² (35 to 71%) lower, and its barriers were up to 54% higher. In longer cells GaN's values moved by under 1%, and the energy and barrier of PbTiO₃'s 90° wall by 1.5 and 11%.", "series": ["The 180° wall on (21-30), an IDB* with a kink every 2½ cells, whose step moves those kinks, in bulk GaN that is strained across its polar axis, changing the biaxial strain"], "lab_check": "No measured barrier or binding energy was found, nor any directly measured wall energy, so those are unchecked. The main method met five of six marks on walls' structure and gap, which were set beforehand. At GaN's (10-10) wall one domain's Ga layers lie 7.5 pm along c from the other's N layers, against a measured 8 ± 1 (7% less), and the wall expands by 4.7 pm, against 0 ± 4, which is the miss (1.7% of the planes' spacing; Labat et al., doi:10.1021/acsnano.5b03857). That plane is lower than (11-20), as is seen. The gap there is unchanged within 0.4%, where luminescence suggests a fall of 0.55% (arXiv:1607.04036). That met its mark only barely, so small changes of a gap shouldn't be trusted. In GaN with 31% Sc, the steps between facing columns are 2% larger for the metals, and 15% smaller for N, than those imaged in a film that its authors modelled at that share (arXiv:2312.08645).", "wall_energy_mJ_per_m2": {"r²SCAN+rVV10": 463.9, "r²SCAN": 435.2, "PBEsol": 433.0, "LDA": 473.0, "HSE06": 420.1}, "barrier_to_one_step_mJ_per_m2": {"r²SCAN+rVV10": 270.7, "r²SCAN": 266.7, "PBEsol": 259.9, "LDA": 277.7, "HSE06": 267.9}, "agreement": "The methods agree on the sign of the wall's energy, and span 11% of the largest value. The methods agree on the sign of the barrier, and span 6% of the largest value.", "frame": "The wall lies in the xy plane, with the domain A above it and B below, and a step moves it upwards, so that B grows. From the non-polar parent, A's cations are shifted against its anions towards +x, and B's towards −x, and at a 90° wall both towards +z as well. A row is a line of atoms along x.", "in_r²SCAN+rVV10": {"single_domain": {"lattice_Å": {"a": 3.082, "c": 5.251}, "tensile_stress_GPa": {"a": -15.1, "c": 0.0}, "change_of_polarisation_as_the_wall_passes_by_Berry_phases_µC_per_cm2": 294.6}, "expansion_across_the_wall_pm": 5, "offset_of_A's_cation_lattice_from_B's_along_x_and_y_pm": [76, -1], "rows_across_the_wall": {"columns": "element, height above the wall (Å), shift along x (Å) from the middle of its three anions in the basal plane and the two along c", "rows": ["Ga -6.4 -0.689", "Ga -5.7 -0.690", "Ga -5.4 -0.690", "Ga -4.7 -0.688", "Ga -4.4 -0.694", "Ga -3.7 -0.692", "Ga -3.4 -0.695", "Ga -2.7 -0.694", "Ga -2.4 -0.698", "Ga -1.7 -0.696", "Ga -1.3 -0.547", "Ga -0.7 -0.546", "Ga -0.3 -0.549", "Ga 0.3 0.549", "Ga 0.7 0.546", "Ga 1.3 0.547", "Ga 1.7 0.696", "Ga 2.4 0.698", "Ga 2.7 0.694", "Ga 3.4 0.695", "Ga 3.7 0.692", "Ga 4.4 0.694", "Ga 4.7 0.688", "Ga 5.4 0.690", "Ga 5.7 0.690", "Ga 6.4 0.689", "Ga 6.7 0.690"]}, "bonds_and_charges": {"about": "An ion's neighbours are the counter-ions within 1.27 times the mean of its three shortest bonds.", "in_a_domain": {"Ga": {"ions_by_number_of_neighbours": {"4": 2}, "shortest_mean_longest_bond_Å": [1.908, 1.915, 1.936], "least_and_most_Bader_charge": [1.68, 1.68]}, "N": {"least_and_most_Bader_charge": [-1.68, -1.68]}}, "within_2.9_Å_of_the_wall": {"Ga": {"ions_by_number_of_neighbours": {"4": 12}, "shortest_mean_longest_bond_Å": [1.868, 1.906, 1.965], "least_and_most_Bader_charge": [1.68, 1.7]}, "N": {"least_and_most_Bader_charge": [-1.7, -1.68]}}, "the_same_at_the_top_of_the_step": {"Ga": {"ions_by_number_of_neighbours": {"3": 1, "4": 10}, "shortest_mean_longest_bond_Å": [1.845, 1.902, 2.034], "least_and_most_Bader_charge": [1.66, 1.7]}, "N": {"least_and_most_Bader_charge": [-1.72, -1.68]}}}, "step": {"wall's_area_in_the_cell_Å2": 42.8, "images'_energies_meV": [0, 365, 723, 627, 723, 512, 161, 6, 0], "share_of_the_step's_dipole_by_formal_charges": [0.0, 0.15, 0.34, 0.5, 0.66, 0.8, 0.91, 0.99, 1.0], "furthest_move": "Ga, by 0.73 Å", "order": "The cell's 2 moving rows go one after another.", "field_that_would_tilt_every_image_below_the_start_to_first_order_MV_per_cm": 31.0}}, "in_r²SCAN": {"lattice_Å": {"a": 3.088, "c": 5.26}, "tensile_stress_GPa": {"a": -15.0, "c": 0.0}, "change_of_polarisation_as_the_wall_passes_by_Berry_phases_µC_per_cm2": 292.7}, "in_PBEsol": {"lattice_Å": {"a": 3.087, "c": 5.262}, "tensile_stress_GPa": {"a": -14.3, "c": 0.0}, "change_of_polarisation_as_the_wall_passes_by_Berry_phases_µC_per_cm2": 293.4}, "band_edges": {"about": "On the k-mesh, with the potentials lined up in the middles of the domains.", "r²SCAN+rVV10": {"gap_of_a_single_domain_eV": 2.442, "gap_of_the_cell_with_walls_eV": 2.529, "shifts_of_its_valence_and_conduction_edges_eV": [-0.02, 0.07]}, "HSE06": {"gap_of_a_single_domain_eV": 3.331, "gap_of_the_cell_with_walls_eV": 3.423, "shifts_of_its_valence_and_conduction_edges_eV": [-0.03, 0.07]}}, "structure_in_r²SCAN+rVV10": {"about": "The atoms within 5.5 Å of the plane where the domains were joined, in Å.", "cell": [[5.251, 0.0, 0.0], [0.0, 8.153, 0.0], [0.0, 2.901, 27.336]], "atoms": ["Ga 2.164 4.662 -5.406", "N 0.228 4.661 -5.406", "Ga -0.460 0.001 -4.727", "N 2.854 0.001 -4.727", "Ga 2.161 1.749 -4.401", "N 0.228 1.750 -4.398", "Ga -0.462 5.244 -3.725", "N 2.854 5.240 -3.724", "Ga 2.161 6.984 -3.389", "N 0.227 6.987 -3.382", "Ga -0.464 2.332 -2.713", "N 2.862 2.338 -2.721", "Ga 2.160 4.074 -2.377", "N 0.235 4.071 -2.383", "Ga -0.464 7.578 -1.693", "N 2.867 7.570 -1.704", "Ga 2.184 1.152 -1.418", "N 0.219 1.155 -1.410", "Ga -0.441 4.694 -0.728", "N 2.851 4.679 -0.728", "Ga 2.185 6.391 -0.389", "N 0.227 6.405 -0.385", "Ga 0.280 1.762 0.391", "N 2.237 1.747 0.388", "Ga 2.906 3.459 0.729", "N -0.386 3.474 0.729", "Ga 0.281 7.000 1.420", "N 2.245 6.998 1.412", "Ga 2.929 0.575 1.696", "N -0.402 0.582 1.706", "Ga 0.305 4.079 2.378", "N 2.230 4.082 2.384", "Ga 2.928 5.821 2.715", "N -0.397 5.814 2.724", "Ga 0.304 1.168 3.391", "N 2.238 1.165 3.385", "Ga 2.927 2.909 3.726", "N -0.389 2.913 3.725", "Ga 0.304 6.403 4.404", "N 2.237 6.402 4.401", "Ga 2.925 8.152 4.729", "N -0.389 8.151 4.730", "Ga 0.301 3.492 5.406", "N 2.237 3.493 5.406"]}, "run_times": ["r²SCAN+rVV10 relaxation of the unit cell in our DFT code, with starts or steps proposed by the learned potential PET-MAD, and its Berry phases, 2 runs (4 atoms): 25 to 33 s each on 8 vCPUs (AMD EPYC).", "r²SCAN+rVV10 relaxations and elastic bands of a clean wall in our DFT code, with starts or steps proposed by the learned potential PET-MAD (108 atoms): 2,011 s on 8 vCPUs (AMD EPYC).", "r²SCAN+rVV10 single points in our DFT code, with a search for lower electronic states (108 atoms): 170 s on 8 vCPUs (AMD EPYC).", "LDA relaxation of the unit cell in our DFT code, with starts or steps proposed by the learned potential PET-MAD, and its Berry phases, 2 runs (4 atoms): 28 to 48 s each on 8 vCPUs (AMD EPYC).", "LDA single points in our DFT code, with a search for lower electronic states (108 atoms): 204 s on 8 vCPUs (AMD EPYC).", "HSE06 relaxation of the unit cell in our DFT code, with starts or steps proposed by the learned potential PET-MAD, 2 runs (4 atoms): 26 to 28 s each on 8 vCPUs (AMD EPYC).", "HSE06 single points in our DFT code, with a search for lower electronic states (108 atoms): 58 s on one H200.", "r²SCAN relaxation of the unit cell in our DFT code, with starts or steps proposed by the learned potential PET-MAD, and its Berry phases, 2 runs (4 atoms): 25 to 29 s each on 8 vCPUs (AMD EPYC).", "r²SCAN relaxations and elastic bands of a clean wall in our DFT code, with starts or steps proposed by the learned potential PET-MAD (108 atoms): 2,476 s on 8 vCPUs (AMD EPYC).", "r²SCAN single points in our DFT code, with a search for lower electronic states (108 atoms): 140 s on 8 vCPUs (AMD EPYC).", "PBEsol relaxation of the unit cell in our DFT code, with starts or steps proposed by the learned potential PET-MAD, and its Berry phases, 2 runs (4 atoms): 22 to 30 s each on 8 vCPUs (AMD EPYC).", "PBEsol relaxations and elastic bands of a clean wall in our DFT code, with starts or steps proposed by the learned potential PET-MAD (108 atoms): 1,983 s on 8 vCPUs (AMD EPYC).", "PBEsol single points in our DFT code, with a search for lower electronic states (108 atoms): 125 s on 8 vCPUs (AMD EPYC)."]}